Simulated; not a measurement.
{"material": "PbSn₀.₇₅Ti₀.₂₅O₃/Sr₀.₅Pb₀.₅Hf₀.₂₅Ti₀.₇₅O₃ on PbSn₀.₇₅Ti₀.₂₅O₃(001)", "family": "junctions of perovskite oxides", "design": {"substrate": "PbSn0.75Ti0.25O3", "face": "001", "first": "PbSn0.75Ti0.25O3", "second": "Sr0.5Pb0.5Hf0.25Ti0.75O3"}, "junction": "PbSn₀.₇₅Ti₀.₂₅O₃/Sr₀.₅Pb₀.₅Hf₀.₂₅Ti₀.₇₅O₃ on PbSn₀.₇₅Ti₀.₂₅O₃(001)", "structure": "perovskite", "substrate": "PbSn₀.₇₅Ti₀.₂₅O₃", "face": "(001)", "method": {"program": "dft", "version": "0.2.0 for most permittivities and relaxations of superlattices", "settings": "PAW at 520 eV. Each layer is relaxed in r²SCAN as a strained bulk crystal. Its band edges are those of a dielectric-dependent hybrid, which is PBE0 with its share of exact exchange set once to the inverse of the layer's electronic permittivity in r²SCAN. r²SCAN adds the shifts from a finer k-mesh and from spin–orbit coupling. The potentials at the atoms of an r²SCAN superlattice line up the two layers, whose middles are held while the interfaces relax, and the barriers are the mean of its two interfaces'."}, "check_against_measurements": {"summary": "The barrier for holes was compared with five measured junctions (Schafranek et al., 2011; Treske et al., 2015; Baniecki et al., 2017; Kim et al., 2019; Hoffmann et al., 2026), which are too few for a verdict. Two of the five are photoemission values that their authors think 0.3 and 0.4 eV too small, and two more junctions were left out since laboratories disagree. Its mean error was 0.58 eV in a value, more than the measured values' mean size of 0.34 eV, and 0.43 eV in a change between two junctions, which beats predicting no change (0.73 eV) only through one of the five. Two barriers calculated as 1.1 eV were measured as 0.16 and 0.30 eV, and one calculated as −0.54 eV as 0.15 eV. HSE06, which hadn't been chosen beforehand, did better on the same five, with 0.37 eV in a value and 0.16 eV in a change. The barrier for electrons did worse than predicting no change, with a mean error of 1.2 eV on six junctions, whose values were derived from valence offsets and gaps, or from tunnelling fits that their authors call underestimates (Kim et al., 2017 and 2019; Cho et al., 2021). Alloys and the gaps are unchecked.", "properties": {"barrier for holes": {"bar": "missed, with too few cases, an error in a change of 0.43 eV, against a bar of 0.35 and 0.73 for predicting no change, and an error in a value of 0.58 eV, against a bar of 0.17", "least_change_taken_as_resolved": "0.75 eV"}}, "failed": {"barrier for electrons": "an error in a change of 0.83 eV, against a bar of 0.13 and 0.27 for predicting no change"}}, "warnings": "An alloy is one small ordered cell, the interfaces are undoped, and the atoms don't vibrate. Whether a layer could be grown, or would relax its strain, separate or take another structure, is untested. Each bulk layer keeps a centre of inversion, so a ferroelectric is calculated unpolarised. The superlattice's free planes can polarise. In five junctions with a titanate, barring their moves in the plane changed the r²SCAN line-up by up to 0.05 eV. Relaxed in the DFT code's r²SCAN, eleven alloys' lattice constants lay from 0.1% below to 0.8% above the interpolated ones, so an alloy's strains can be out by that much. Two B cations in equal amounts are in rock-salt order, whose gap may be far from a random alloy's. The layers share an AO plane at one interface and a BO₂ plane at the other, and the barriers are the mean of the two. Those planes leave no charge even where the cations' valences differ, so any electron gas is left out.", "definitions": "The barrier for electrons is the second layer's conduction edge less the first's, and that for holes is the first's valence edge less the second's. Of the four methods, the last is the result, and the only one that the check against measurements speaks of. The substrate only sets the lattice in the plane. Strain is positive under tension, against a lattice that in an alloy is interpolated linearly between calculated ones.", "barriers_from_the_first_layer_into_the_second_eV": {"r²SCAN": {"electrons": -0.95, "holes": -0.174}, "HSE06": {"electrons": -0.685, "holes": -0.244}, "dielectric-dependent hybrid": {"electrons": -0.734, "holes": -0.236}, "that hybrid with spin–orbit coupling": {"electrons": -0.5, "holes": -0.25}}, "calculated_alignment": "straddling (type I)", "layers": [{"material": "PbSn₀.₇₅Ti₀.₂₅O₃", "is_an_ordered_model_of_an_alloy": true, "strains_along_the_cell_vectors_in_the_plane_percent": [0.0, 0.0], "principal_strains_in_the_plane_percent": [0.0, 0.0], "strain_along_the_growth_percent": 0.24, "mean_bonds_A": {"Sn–O": 2.064, "Ti–O": 1.984}, "mean_B_O_B_angles_degrees": {"in the plane": 163.6, "across the plane": 164.0}, "electronic_permittivity_r2scan": 5.95, "share_of_exact_exchange": 0.168, "orbitals_of_the_edges_r2scan": {"valence": {"O 2s": 0.006, "O 2p": 0.705, "Sn 5p": 0.01, "Pb 6s": 0.276}, "conduction": {"O 2s": 0.189, "O 2p": 0.112, "Sn 5s": 0.071, "Ti 3d": 0.168, "Pb 6p": 0.457}}, "gap_eV": {"r²SCAN": 2.949, "HSE06": 3.607, "dielectric-dependent hybrid": 3.7, "that hybrid with spin–orbit coupling": 3.455}, "structure_before_relaxing_A": {"symbols": ["O", "O", "O", "O", "O", "O", "O", "O", "O", "O", "O", "O", "Sn", "Sn", "Sn", "Ti", "Pb", "Pb", "Pb", "Pb"], "cell": [[5.71, 0.0, 0.0], [0.0, 5.71, 0.0], [0.0, 0.0, 8.075]], "positions": [[1.28475, 1.57025, -0.201879], [4.13975, 1.28475, 0.201879], [1.57025, 4.42525, -0.201879], [4.42525, 4.13975, 0.201879], [0.285494, 0.0, 2.01875], [2.569506, 2.855, 2.01875], [1.28475, 1.57025, 4.239379], [4.13975, 1.28475, 3.835621], [1.57025, 4.42525, 4.239379], [4.42525, 4.13975, 3.835621], [-0.285494, 0.0, 6.05625], [3.140494, 2.855, 6.05625], [0.0, 0.0, 0.0], [2.855, 2.855, 0.0], [0.0, 0.0, 4.0375], [2.855, 2.855, 4.0375], [2.855, 0.0, 2.01875], [0.0, 2.855, 2.01875], [2.855, 0.0, 6.05625], [0.0, 2.855, 6.05625]]}, "structure_after_relaxing_A": {"symbols": ["O", "O", "O", "O", "O", "O", "O", "O", "O", "O", "O", "O", "Sn", "Sn", "Sn", "Ti", "Pb", "Pb", "Pb", "Pb"], "cell": [[5.71, 0.0, 0.0], [0.0, 5.71, 0.0], [0.01939, -0.040184, 8.09405]], "positions": [[1.185905, 1.646767, 7.858773], [3.996218, 1.141278, 0.006365], [1.733171, 4.528537, 8.087684], [4.543485, 4.023049, 0.235276], [0.232878, 0.202638, 2.025678], [2.68034, 2.662852, 2.069], [1.517392, 1.395849, 4.268238], [4.326292, 1.507422, 4.038067], [1.403097, 4.162393, 4.055983], [4.211997, 4.273966, 3.825812], [5.496512, -0.242823, 6.068371], [3.04905, 3.006964, 6.02505], [0.0, 0.0, 0.0], [2.855, 2.855, 0.0], [0.009695, -0.020092, 4.047025], [2.864695, 2.834908, 4.047025], [2.827742, 0.03442, 2.041162], [0.040969, 2.813935, 2.115696], [2.901648, -0.074604, 6.052888], [-0.021579, 2.855881, 5.978353]]}}, {"material": "Sr₀.₅Pb₀.₅Hf₀.₂₅Ti₀.₇₅O₃", "is_an_ordered_model_of_an_alloy": true, "strains_along_the_cell_vectors_in_the_plane_percent": [1.84, 1.84], "principal_strains_in_the_plane_percent": [1.84, 1.84], "strain_along_the_growth_percent": -1.26, "mean_bonds_A": {"Hf–O": 2.073, "Ti–O": 1.989}, "mean_B_O_B_angles_degrees": {"in the plane": 169.1, "across the plane": 165.6}, "electronic_permittivity_r2scan": 6.04, "share_of_exact_exchange": 0.165, "orbitals_of_the_edges_r2scan": {"valence": {"O 2p": 0.761, "Pb 6s": 0.229, "Pb 6p": 0.007}, "conduction": {"O 2p": 0.006, "Ti 3d": 0.992}}, "gap_eV": {"r²SCAN": 1.825, "HSE06": 2.678, "dielectric-dependent hybrid": 2.731, "that hybrid with spin–orbit coupling": 2.704}, "structure_before_relaxing_A": {"symbols": ["O", "O", "O", "O", "O", "O", "O", "O", "O", "O", "O", "O", "Hf", "Ti", "Ti", "Ti", "Sr", "Pb", "Sr", "Pb"], "cell": [[5.71, 0.0, 0.0], [0.0, 5.71, 0.0], [0.0, 0.0, 7.84386]], "positions": [[1.28475, 1.57025, -0.196084], [4.13975, 1.28475, 0.196084], [1.57025, 4.42525, -0.196084], [4.42525, 4.13975, 0.196084], [0.285518, 0.0, 1.960965], [2.569482, 2.855, 1.960965], [1.28475, 1.57025, 4.118014], [4.13975, 1.28475, 3.725846], [1.57025, 4.42525, 4.118014], [4.42525, 4.13975, 3.725846], [-0.285518, 0.0, 5.882895], [3.140518, 2.855, 5.882895], [0.0, 0.0, 0.0], [2.855, 2.855, 0.0], [0.0, 0.0, 3.92193], [2.855, 2.855, 3.92193], [2.855, 0.0, 1.960965], [0.0, 2.855, 1.960965], [2.855, 0.0, 5.882895], [0.0, 2.855, 5.882895]]}, "structure_after_relaxing_A": {"symbols": ["O", "O", "O", "O", "O", "O", "O", "O", "O", "O", "O", "O", "Hf", "Ti", "Ti", "Ti", "Sr", "Pb", "Sr", "Pb"], "cell": [[5.71, 0.0, 0.0], [0.0, 5.71, 0.0], [-0.00077, -0.000471, 7.830046]], "positions": [[1.487918, 1.444919, 7.630024], [4.217799, 1.441855, 0.198136], [1.491431, 4.267673, 7.63191], [4.221312, 4.26461, 0.200022], [0.27317, 0.000889, 2.030298], [2.632411, 2.853943, 1.980542], [1.440019, 1.416923, 4.099661], [4.269179, 1.416917, 3.731816], [1.440051, 4.292611, 4.09823], [4.26921, 4.292605, 3.730384], [5.43606, -0.00136, 5.799748], [3.076819, 2.855585, 5.849504], [0.0, -0.0, -0.0], [2.855, 2.855, -0.0], [-0.000385, -0.000236, 3.915023], [2.854615, 2.854764, 3.915023], [2.842248, -0.000435, 1.995512], [-0.107407, 2.854999, 2.021358], [2.866982, -3.6e-05, 5.834534], [0.106637, 2.854529, 5.808687]]}}], "superlattice": {"thicknesses_A": {"PbSn₀.₇₅Ti₀.₂₅O₃": 22.3, "Sr₀.₅Pb₀.₅Hf₀.₂₅Ti₀.₇₅O₃": 25.4}, "atoms_held": [1, 3, 6, 8, 11, 14, 17, 20, 23, 26, 29, 31, 34, 36, 39, 42, 45, 48, 51, 53, 56, 59, 63, 66, 70, 73, 76, 79, 82, 85, 89, 92, 95, 98, 102, 105, 108, 111, 115, 118], "structure_before_relaxing_A": {"symbols": ["O", "O", "O", "O", "O", "O", "O", "O", "O", "O", "O", "O", "O", "O", "O", "O", "O", "O", "O", "O", "O", "O", "O", "O", "O", "O", "O", "O", "O", "O", "O", "O", "O", "Sn", "Sn", "Sn", "Sn", "Sn", "Sn", "Sn", "Sn", "Ti", "Ti", "Ti", "Pb", "Pb", "Pb", "Pb", "Pb", "Pb", "Pb", "Pb", "Pb", "Pb", "Pb", "O", "O", "O", "O", "O", "O", "O", "O", "O", "O", "O", "O", "O", "O", "O", "O", "O", "O", "O", "O", "O", "O", "O", "O", "O", "O", "O", "O", "O", "O", "O", "O", "O", "O", "O", "O", "O", "O", "O", "Hf", "Hf", "Hf", "Ti", "Ti", "Ti", "Ti", "Ti", "Ti", "Ti", "Ti", "Ti", "Ti", "Sr", "Sr", "Sr", "Pb", "Pb", "Pb", "Sr", "Sr", "Sr", "Sr", "Pb", "Pb", "Pb"], "cell": [[5.71, 0.0, 0.0], [0.0, 5.71, 0.0], [0.05082, -0.112037, 47.706287]], "positions": [[1.217335, 1.574914, 47.47101], [1.185905, 1.646767, 7.858773], [1.205295, 1.606583, 15.952823], [4.015608, 1.101094, 8.100415], [4.034998, 1.06091, 16.194465], [1.764601, 4.456684, 47.699921], [1.733171, 4.528537, 8.087684], [1.752561, 4.488353, 16.181734], [4.562875, 3.982865, 8.329326], [4.582265, 3.942681, 16.423376], [0.232878, 0.202638, 2.025678], [0.252268, 0.162454, 10.119728], [0.271658, 0.12227, 18.213778], [2.68034, 2.662852, 2.069], [2.69973, 2.622668, 10.16305], [2.71912, 2.582484, 18.2571], [1.517392, 1.395849, 4.268238], [1.536782, 1.355665, 12.362288], [1.556172, 1.315481, 20.456338], [4.326292, 1.507422, 4.038067], [4.345682, 1.467238, 12.132117], [4.365072, 1.427054, 20.226167], [1.403097, 4.162393, 4.055983], [1.422487, 4.122209, 12.150033], [1.441877, 4.082025, 20.244083], [4.211997, 4.273966, 3.825812], [4.231387, 4.233782, 11.919862], [4.250777, 4.193598, 20.013912], [5.496512, 5.467177, 6.068371], [5.515902, 5.426993, 14.162421], [3.04905, 3.006964, 6.02505], [3.06844, 2.96678, 14.1191], [3.08783, 2.926596, 22.21315], [0.0, 0.0, 0.0], [0.01939, 5.669816, 8.09405], [0.03878, 5.629632, 16.1881], [2.87439, 2.814816, 8.09405], [2.89378, 2.774632, 16.1881], [0.009695, 5.689908, 4.047025], [0.029085, 5.649724, 12.141075], [0.048475, 5.60954, 20.235125], [2.864695, 2.834908, 4.047025], [2.884085, 2.794724, 12.141075], [2.903475, 2.75454, 20.235125], [2.827742, 0.03442, 2.041162], [2.847132, -0.005764, 10.135212], [2.866522, 5.664052, 18.229262], [0.040969, 2.813935, 2.115696], [0.060359, 2.773751, 10.209746], [0.079749, 2.733567, 18.303796], [2.901648, 5.635396, 6.052888], [2.921038, 5.595212, 14.146938], [5.688421, 2.855881, 5.978353], [5.707811, 2.815697, 14.072403], [5.727201, 2.775513, 22.166453], [1.541818, 1.334767, 24.016127], [1.541048, 1.334296, 31.846173], [1.540278, 1.333825, 39.676219], [4.270929, 1.331232, 24.414285], [4.270159, 1.330761, 32.244331], [4.269389, 1.33029, 40.074377], [4.217799, 1.441855, 0.198136], [1.545331, 4.157521, 24.018013], [1.544561, 4.15705, 31.848059], [1.543791, 4.156579, 39.678105], [4.274442, 4.153987, 24.416171], [4.273672, 4.153516, 32.246217], [4.272902, 4.153045, 40.076263], [4.221312, 4.26461, 0.200022], [0.3263, 5.600266, 26.246447], [0.32553, 5.599795, 34.076493], [0.32476, 5.599324, 41.906539], [2.685541, 2.74332, 26.196691], [2.684771, 2.742849, 34.026737], [2.684001, 2.742378, 41.856783], [1.493149, 1.3063, 28.31581], [1.492379, 1.305829, 36.145856], [1.491609, 1.305358, 43.975902], [4.322309, 1.306294, 27.947965], [4.321539, 1.305823, 35.778011], [4.320769, 1.305352, 43.608057], [1.493181, 4.181988, 28.314379], [1.492411, 4.181517, 36.144425], [1.491641, 4.181046, 43.974471], [4.32234, 4.181982, 27.946533], [4.32157, 4.181511, 35.776579], [4.3208, 4.18104, 43.606625], [5.48996, 5.598488, 22.185851], [5.48919, 5.598017, 30.015897], [5.48842, 5.597546, 37.845943], [5.48765, 5.597075, 45.675989], [3.129949, 2.744962, 30.065653], [3.129179, 2.744491, 37.895699], [3.128409, 2.74402, 45.725745], [0.05313, 5.599377, 24.216149], [0.05236, 5.598906, 32.046195], [0.05159, 5.598435, 39.876241], [2.90813, 2.744377, 24.216149], [2.90736, 2.743906, 32.046195], [2.90659, 2.743435, 39.876241], [2.855, 2.855, 0.0], [0.052745, 5.599141, 28.131172], [0.051975, 5.59867, 35.961218], [0.051205, 5.598199, 43.791264], [2.907745, 2.744141, 28.131172], [2.906975, 2.74367, 35.961218], [2.906205, 2.743199, 43.791264], [2.895378, 5.598942, 26.211661], [2.894608, 5.598471, 34.041707], [2.893838, 5.598, 41.871753], [5.655723, 2.744376, 26.237507], [5.654953, 2.743905, 34.067553], [5.654183, 2.743434, 41.897599], [2.920882, 5.599812, 22.220637], [2.920112, 5.599341, 30.050683], [2.919342, 5.59887, 37.880729], [2.918572, 5.598399, 45.710775], [0.159767, 2.743906, 30.024836], [0.158997, 2.743435, 37.854882], [0.158227, 2.742964, 45.684928]]}, "structure_after_relaxing_A": {"symbols": ["O", "O", "O", "O", "O", "O", "O", "O", "O", "O", "O", "O", "O", "O", "O", "O", "O", "O", "O", "O", "O", "O", "O", "O", "O", "O", "O", "O", "O", "O", "O", "O", "O", "Sn", "Sn", "Sn", "Sn", "Sn", "Sn", "Sn", "Sn", "Ti", "Ti", "Ti", "Pb", "Pb", "Pb", "Pb", "Pb", "Pb", "Pb", "Pb", "Pb", "Pb", "Pb", "O", "O", "O", "O", "O", "O", "O", "O", "O", "O", "O", "O", "O", "O", "O", "O", "O", "O", "O", "O", "O", "O", "O", "O", "O", "O", "O", "O", "O", "O", "O", "O", "O", "O", "O", "O", "O", "O", "O", "Hf", "Hf", "Hf", "Ti", "Ti", "Ti", "Ti", "Ti", "Ti", "Ti", "Ti", "Ti", "Ti", "Sr", "Sr", "Sr", "Pb", "Pb", "Pb", "Sr", "Sr", "Sr", "Sr", "Pb", "Pb", "Pb"], "cell": [[5.71, 0.0, 0.0], [0.0, 5.71, 0.0], [0.05082, -0.112037, 47.706287]], "positions": [[1.619178, 1.282268, 47.517571], [1.185905, 1.646767, 7.858773], [1.19108, 1.619751, 15.987081], [4.015608, 1.101094, 8.100415], [4.024795, 1.050216, 16.196715], [1.543468, 4.133129, 47.65416], [1.733171, 4.528537, 8.087684], [1.754563, 4.491517, 16.169985], [4.562875, 3.982865, 8.329326], [4.602015, 3.927005, 16.403365], [0.192013, 0.22036, 2.027345], [0.252268, 0.162454, 10.119728], [0.254707, 0.117667, 18.207601], [2.842059, 2.851322, 2.032488], [2.69973, 2.622668, 10.16305], [2.664382, 2.577072, 18.244612], [1.526535, 1.438777, 4.232983], [1.536782, 1.355665, 12.362288], [1.518723, 1.292837, 20.472424], [4.3658, 1.569852, 4.014212], [4.345682, 1.467238, 12.132117], [4.270756, 1.353532, 20.196671], [1.485234, 4.239063, 4.057556], [1.422487, 4.122209, 12.150033], [1.435514, 4.086901, 20.311677], [4.236618, 4.334189, 3.819484], [4.231387, 4.233782, 11.919862], [4.215902, 4.182345, 20.050878], [5.515048, 5.483067, 6.060509], [5.515902, 5.426993, 14.162421], [3.089423, 3.038572, 6.024809], [3.06844, 2.96678, 14.1191], [2.955067, 2.848354, 22.212702], [0.022934, -0.025112, 0.031777], [0.01939, 5.669816, 8.09405], [0.035811, 5.621059, 16.182384], [2.87439, 2.814816, 8.09405], [2.908587, 2.783527, 16.187736], [0.021225, 5.703264, 4.033664], [0.029085, 5.649724, 12.141075], [0.04015, 5.595818, 20.220518], [2.784932, 2.781456, 4.018041], [2.884085, 2.794724, 12.141075], [3.003494, 2.763118, 20.271729], [2.86358, -0.31851, 2.030507], [2.847132, -0.005764, 10.135212], [2.875101, 5.711954, 18.231342], [-0.300846, 2.753075, 2.027128], [0.060359, 2.773751, 10.209746], [0.205376, 2.698721, 18.27409], [2.898636, 5.559471, 6.035941], [2.921038, 5.595212, 14.146938], [5.60439, 2.869838, 5.987085], [5.707811, 2.815697, 14.072403], [6.081517, 2.76524, 22.194847], [1.570827, 1.245637, 24.030043], [1.541048, 1.334296, 31.846173], [1.526027, 1.364134, 39.672172], [4.267755, 1.370009, 24.316522], [4.270159, 1.330761, 32.244331], [4.26834, 1.33366, 40.071097], [4.377578, 1.585368, 0.041896], [1.39696, 4.041785, 24.136879], [1.544561, 4.15705, 31.848059], [1.569783, 4.191803, 39.708382], [4.139707, 4.235553, 24.400036], [4.273672, 4.153516, 32.246217], [4.276137, 4.161589, 40.045225], [4.204967, 4.367588, 0.168595], [0.248563, 5.479804, 26.251689], [0.32553, 5.599795, 34.076493], [0.288943, 5.747332, 41.920217], [2.668198, 2.663052, 26.18661], [2.684771, 2.742849, 34.026737], [2.754369, 2.763094, 41.858708], [1.467032, 1.204765, 28.289113], [1.492379, 1.305829, 36.145856], [1.576367, 1.322844, 43.955291], [4.307153, 1.262711, 28.020753], [4.321539, 1.305823, 35.778011], [4.346945, 1.424174, 43.691834], [1.465769, 4.059955, 28.268811], [1.492411, 4.181517, 36.144425], [1.517394, 4.233855, 43.90018], [4.231133, 4.169697, 27.964794], [4.32157, 4.181511, 35.776579], [4.351849, 4.286183, 43.665633], [5.501685, 5.46255, 22.208141], [5.505293, 5.451611, 30.01386], [5.48842, 5.597546, 37.845943], [5.59002, 5.709509, 45.708067], [3.093738, 2.728787, 30.075509], [3.129179, 2.744491, 37.895699], [3.110812, 2.830563, 45.758291], [0.048587, 5.649474, 24.201062], [0.05236, 5.598906, 32.046195], [0.044353, 5.556772, 39.881099], [2.988156, 2.783049, 24.233642], [2.90736, 2.743906, 32.046195], [2.897027, 2.723048, 39.870619], [2.771612, 2.787401, -0.017432], [0.031146, 5.788448, 28.137581], [0.051975, 5.59867, 35.961218], [0.075203, 5.411028, 43.808121], [2.978831, 2.869697, 28.14151], [2.906975, 2.74367, 35.961218], [2.823932, 2.618562, 43.786977], [2.894131, 5.724075, 26.200251], [2.894608, 5.598471, 34.041707], [2.881929, 5.506533, 41.879861], [5.940443, 2.974534, 26.210725], [5.654953, 2.743905, 34.067553], [5.585498, 2.55198, 41.897398], [2.93258, 5.607968, 22.204119], [2.924229, 5.667448, 30.051501], [2.919342, 5.59887, 37.880729], [2.930186, 5.462962, 45.754361], [0.195635, 2.904386, 30.037055], [0.158997, 2.743435, 37.854882], [-0.137659, 2.527441, 45.737828]]}}, "run_times": ["r²SCAN relaxation of a strained layer in the DFT code, 4 runs (20 atoms): 60 to 111 s each on 16 vCPUs (AMD EPYC, Intel Xeon).", "r²SCAN bands and permittivity of a strained layer in the DFT code, 2 runs (20 atoms): 109 to 113 s each on 16 vCPUs (AMD EPYC).", "r²SCAN, HSE06, dielectric-dependent hybrid and spin–orbit levels of a strained layer in the DFT code, 2 runs (20 atoms): 184 to 368 s each on 16 vCPUs (AMD EPYC, Intel Xeon).", "r²SCAN relaxation of the superlattice (120 atoms): 678 s on 16 vCPUs (Intel Xeon)."]}